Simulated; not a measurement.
{"formula": "Ni3Pt", "space_group": "I4/mmm", "property": "relaxed structure and formation energy", "method": {"name": "r²SCAN", "program": "dft", "known_error": "On magnetic metals in our tests, it missed measured formation enthalpies by 0.08 eV per atom and volumes by 2% on average. Its competing phases and elements may have used one too. Put on one zero, their energies agreed within 0.13 meV per atom in nine of ten, but about one magnetic run in fifty ended in another state."}, "notes": ["A learned potential took the relaxation's first steps, and DFT finished it. No distortion of lower symmetry was looked for, except any that an order of spins or orbitals brings, so the crystal may be unstable against one.", "The values with spin–orbit coupling rest on a further run, with no atom moved and the spins started along c. All the others leave it out.", "The hull is built from a list of measured and predicted phases of these elements, in the same method. Most of those were relaxed by a learned potential and then loosely by DFT, which in a few left the potential's cell as it was.", "In our tests the cohesive energies of 22 transition metals missed by 0.4 eV per atom on average, and a compound carries its elements' errors in proportion.", "The states at the Fermi level are averaged over about 0.1 eV.", "A label such as Ni1 counts that element's sites, in the structure's order.", "The formation energy is relative to ferromagnetic fcc Ni and fcc Pt.", "The relaxed crystal is itself among the listed phases, one from the Materials Project.", "r²SCAN can give a metal moments that are too large, or that the real one lacks, and can choose the wrong order."], "caution": "Some of these results are doubtful; see the notes after them.", "structure": {"cell": {"a": 3.629, "c": 7.211}, "sites": [["Ni", "2a", 0, 0, 0], ["Ni", "4d", 0, 0.5, 0.25], ["Pt", "2b", 0, 0, 0.5]], "relaxed_in": "r²SCAN", "before_relaxation": {"source": "a calculated one from the Materials Project", "space_group": "I4/mmm", "cell": {"a": 3.63, "c": 7.207}, "sites": [["Ni", "2a", 0, 0, 0], ["Ni", "4d", 0, 0.5, 0.25], ["Pt", "2b", 0, 0, 0.5]]}}, "values": {"formation_energy_eV_per_atom": -0.089, "energy_above_hull_meV_per_atom": 0, "cohesive_energy_eV_per_atom": 5.0, "band_gap_eV": 0.0, "states_at_fermi_level_per_eV_per_atom": 1.16, "unenhanced_sommerfeld_coefficient_mJ_per_K2_per_mol_of_atoms": 2.73, "density_g_per_cm3": 12.98, "volume_Å3_per_atom": 11.87, "magnetic_order": "ferromagnetic", "kind_of_order_is_decided_in_this_method": true, "net_moment_μB_per_formula_unit": 2.79, "formation_energy_with_spin_orbit_eV_per_atom": -0.087, "band_gap_with_spin_orbit_eV": 0.0, "states_at_fermi_level_with_spin_orbit_per_eV_per_atom": 1.18, "dimensions_of_bonding": 3, "is_polar": false, "nearest_neighbours_Å": {"Ni–Ni": 2.56, "Ni–Pt": 2.56}, "neighbours": {"Ni1": "8 Ni at 2.56 Å and 4 Pt at 2.57 Å [cuboctahedron]", "Ni2": "8 Ni (4 at 2.56 and 4 at 2.57 Å) and 4 Pt at 2.56 Å [cuboctahedron]", "Pt": "12 Ni (8 at 2.56 and 4 at 2.57 Å) [cuboctahedron]"}, "shortest_distances_of_other_pairs_Å": {"Pt–Pt": 3.63}, "lowest_mixture_of_other_formulas": [{"formula": "Ni4Pt", "space_group": "I4/m", "share_of_atoms": 0.5, "formation_energy_eV_per_atom": -0.066, "structure_is_from": "Alexandria"}, {"formula": "Ni7Pt3", "space_group": "C2/m", "share_of_atoms": 0.5, "formation_energy_eV_per_atom": -0.093, "structure_is_from": "Alexandria"}], "energy_above_that_mixture_meV_per_atom": -9}, "measured": ["Measured on Ni0.75Pt0.25 (alloy): saturation moment per atom 0.44 μB."], "notes_on_the_results": {"notes": ["Another structure of this formula, one from the Materials Project in space group Pm-3m, lies 1 meV per atom below the crystal, which counts as a tie, and has nearly the same volume."]}, "run_times": {"relaxation_and_ground_state": ["The learned potential PET-OMat, first guess at the structure, which DFT may not use (4 atoms): 8 s on 4 vCPUs (Intel Xeon).", "r²SCAN single point, 10 runs: from 5 s (4 atoms, 972 k-points, light settings) to 22 s (8 atoms, 512 k-points, spin-polarised, light settings) on 4 vCPUs (AMD EPYC), summing to 2.1 min.", "r²SCAN single point, 2 runs (8 atoms, 512 k-points, spin-polarised, light settings): 7 to 9 s each on 16 vCPUs (AMD EPYC).", "r²SCAN relaxation (4 atoms, 800 k-points, spin-polarised, 4 steps): 9 s on 4 vCPUs (AMD EPYC).", "r²SCAN relaxation (4 atoms, 4,500 k-points, spin-polarised, 5 steps): 12 s on 16 vCPUs (AMD EPYC).", "r²SCAN single point, 5 runs (4 atoms, 972 k-points, spin-polarised, light settings): 13 to 88 s each on 4 vCPUs (AMD EPYC), summing to 3.2 min.", "r²SCAN single point (8 atoms, 960 k-points, spin-polarised): 15 s on 16 vCPUs (AMD EPYC).", "r²SCAN relaxation, 2 runs (8 atoms, spin-polarised, 5 steps): 39 s (384 k-points) and 72 s (960 k-points) on 16 vCPUs (AMD EPYC).", "r²SCAN single point with band energies (4 atoms, 4,500 k-points, bands at 392 k-points, spin-polarised): 11 s on 16 vCPUs (AMD EPYC).", "r²SCAN single point with density of states (4 atoms, 3,456 k-points, spin-polarised): 9 s on 16 vCPUs (AMD EPYC).", "r²SCAN+SOC single point with density of states (4 atoms, 3,456 k-points): 72 s on 16 vCPUs (AMD EPYC).", "Together these used 88 vCPU-minutes."]}}